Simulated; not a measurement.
{"formula": "Ag3Cd2RuO6", "space_group": "C2/m", "property": "effective masses", "method": {"name": "r²SCAN without spin–orbit coupling or phonons, as the bare bands' conductivity masses, averaged over each edge's carriers at 300 K", "program": "The DFT code and BoltzTraP2 26.3.1", "known_error": "We have no test on magnets, whose masses depend strongly on the functional."}, "notes": ["A carrier's mass is the harmonic mean over directions.", "The distance to the next band is the least at one k-point, among the states within 0.1 eV of the edge.", "The moments are held in their order, which a real crystal may have lost at 300 K. Another order, even of nearly the same energy, can halve or double a heavy mass.", "The remaining notes are on the crystal's structure and ground state.", "A non-collinear magnetic order, of which none was calculated, may be lower.", "r²SCAN can choose the wrong magnetic order, or give one to a crystal that really has none."], "caution": "Some of these results are doubtful; see the notes after them.", "structure": {"cell": {"a": 5.681, "b": 9.861, "c": 6.569, "beta": 107.57}, "sites": [["Ag", "2a", 0, 0, 0], ["Ag", "4g", 0, 0.3504, 0], ["Cd", "4h", 0, 0.1666, 0.5], ["Ru", "2d", 0, 0.5, 0.5], ["O", "4i", 0.151, 0, 0.3285], ["O", "8j", 0.084, 0.3553, 0.3292]], "relaxed_in": "r²SCAN", "starting_structure": "a calculated one from the Alexandria database"}, "values": {"electron_mass_mₑ": 1.6, "electron_masses_by_direction_mₑ": {"at 20° from [101]": 1.2, "at 12° from [10−1]": 1.6, "along b": 2.6}, "electron_density_of_states_mass_mₑ": 1.6, "effective_density_of_conduction_states_at_300_K_per_cm3": 5.3e+19, "distance_to_the_next_conduction_band_of_its_spin_eV": 0.26, "hole_mass_mₑ": 2.3, "hole_masses_by_direction_mₑ": {"along b": 2.0, "at 18° from [10−1]": 2.3, "at 10° from [101]": 2.6}, "hole_density_of_states_mass_mₑ": 9.0, "effective_density_of_valence_states_at_300_K_per_cm3": 6.7e+20, "distance_to_the_next_valence_band_of_its_spin_eV": 0.0}, "ground_state": {"method": "r²SCAN", "program": "dft", "energy_above_hull_meV_per_atom": 0, "magnetic_order": "antiferromagnetic"}, "notes_on_the_results": {"notes": ["The gap of these bands, 0.71 eV, is well under HSE06's, 1.67, so their edges may be other states than the real ones, or have other shapes.", "The magnetic cell is twice as large as the crystal's primitive cell. That folds the bands, so the next band can be the same one, brought from another wavevector.", "The remaining notes are on the crystal's structure and ground state.", "Without a U, the gap in r²SCAN of a compound with moments on an open d shell can be several times too narrow.", "The ground state leaves out spin–orbit coupling, which is strong on Ru, and can change or remove the moments, and with them the order and any gap."]}, "run_times": {"this_property": ["r²SCAN single point with band energies, 6 runs (24 atoms, 120 k-points, spin-polarised): from 24 s (bands at 1 k-point) to 3.3 min (bands at 320 k-points) on 16 vCPUs, summing to 11 min.", "BoltzTraP2, band interpolation and Boltzmann transport (24 atoms, 16 bands, 565 irreducible k-points): 7 s on 4 vCPUs (AMD EPYC).", "Together these used 2.8 vCPU-hours."]}}